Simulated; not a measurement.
{"formula": "SrIr2Sn2", "space_group": "I4/mmm", "property": "Bader charges", "method": {"name": "r²SCAN, with Bader's analysis of the density", "program": "our DFT code", "known_error": "In our tests on over 100 crystals, our DFT code's and VASP's mean charges of an element differed by 0.01 e in the median, and by about 0.3 e at most, in perchlorates, where our DFT code's match a calculation with all the electrons."}, "notes": ["A Bader charge is not an oxidation state: in a salt it's usually smaller, and in an alloy it also counts how the atoms share the space.", "Our own script averages the atoms' charges, and gives any maximum of the density on a bond between two like atoms of a non-metal or metalloid to those atoms.", "Electrons between the atoms, as in an electride, count as an atom's unless the density has a maximum there.", "The values leave out spin–orbit coupling."], "structure": {"cell": {"a": 4.519, "c": 10.933}, "sites": [["Sr", "2a", 0, 0, 0], ["Ir", "4e", 0, 0, 0.3871], ["Sn", "4d", 0, 0.5, 0.25]], "relaxed_in": "r²SCAN", "starting_structure": "a calculated one from the Open Quantum Materials Database"}, "values": {"mean_charges_e": {"Sr": 1.43, "Ir": -1.25, "Sn": 0.53}, "mean_basin_volumes_Å3": {"Sr": 18.3, "Ir": 26.5, "Sn": 20.2}}, "ground_state": {"method": "r²SCAN", "program": "our DFT code", "energy_above_hull_meV_per_atom": 62, "magnetic_order": "none"}, "notes_on_the_results": {"notes": ["The remaining notes are on the crystal's structure and ground state.", "The crystal lies 62 meV per atom above another structure of this formula, one from OQMD in space group P4/nmm."]}, "run_times": {"this_property": ["Our DFT code, r²SCAN single point with Bader charges (5 atoms, 864 k-points): 23 s on 4 vCPUs (Intel Xeon)."]}}